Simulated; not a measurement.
{"formula": "Y5W2O12", "space_group": "C2/m", "property": "relaxed structure and formation energy", "method": {"name": "r²SCAN+U (U = 3 eV on W)", "program": "dft", "known_error": "On oxides and halides with a U in our tests, it missed measured formation enthalpies by 0.03 eV per atom and volumes by 1% on average. Its competing phases and elements may have used any of our builds. Put on one zero, their energies agreed within 0.13 meV per atom in nine of ten, but about one magnetic run in fifty ended in another state."}, "notes": ["A learned potential took the relaxation's first steps, and DFT finished it. No distortion of lower symmetry was looked for, except any that an order of spins or orbitals brings, so the crystal may be unstable against one.", "The values with spin–orbit coupling rest on a further run, with no atom moved and the spins started along c. All the others leave it out.", "The hull is built from a list of measured and predicted phases of these elements, in the same method. Most of those were relaxed by a learned potential and then loosely by DFT, which in a few left the potential's cell as it was.", "The energies of the metals with a U, and of O₂, F₂ and Cl₂, each have a shift that is fitted to measured formation enthalpies.", "A label such as Y1 counts that element's sites, in the structure's order.", "The formation energy is relative to hcp Y (ferromagnetic in r²SCAN, unlike the real metal; the moments lower that metal by about 40 meV per Y atom), W's fitted energy and O₂'s fitted energy.", "Our list of phases has no other structure of this formula, so none was compared.", "The formation energy isn't corrected for spin–orbit coupling.", "r²SCAN+U can choose the wrong magnetic order, or give one to a crystal that really has none."], "caution": "Some of these results are doubtful; see the notes after them.", "values": {"formation_energy_eV_per_atom": -3.384, "energy_above_hull_meV_per_atom": 26, "band_gap_eV": 1.26, "gap_is_direct": false, "least_direct_gap_eV": 1.36, "density_g_per_cm3": 6.63, "volume_Å3_per_atom": 13.25, "magnetic_order": "ferromagnetic", "kind_of_order_is_decided_in_this_method": false, "net_moment_μB_per_formula_unit": 1.0, "band_gap_with_spin_orbit_eV": 1.21, "dimensions_of_bonding": 3, "is_polar": false, "nearest_neighbours_Å": {"W–O": 1.93, "Y–O": 2.21}, "neighbours": {"Y1": "6 O (2 at 2.21 and 4 at 2.32 Å) [YO₆ octahedron, angles 77 to 103°]", "Y2 and Y3": "7 O at 2.27 to 2.49 Å", "W": "6 O (2 at 1.93, 2 at 1.99 and 2 at 2.11 Å) and 1 W at 2.49 Å [WO₆ octahedron, angles 80 to 103°]", "O1": "2 W at 1.99 Å (77° apart) and 1 Y at 2.21 Å", "O2": "2 W at 2.11 Å and 2 Y at 2.29 and 2.36 Å", "O3": "4 Y at 2.27 to 2.32 Å", "O4": "1 W at 1.93 Å and 3 Y (1 at 2.29, 1 at 2.44 and 1 at 2.49 Å)"}, "shortest_distances_of_other_pairs_Å": {"Y–W": 3.4, "Y–Y": 3.51}, "lowest_mixture_of_other_formulas": [{"formula": "Y6WO12", "space_group": "R-3", "share_of_atoms": 0.5, "formation_energy_eV_per_atom": -3.675, "structure_is_from": "the Materials Project"}, {"formula": "Y2WO6", "space_group": "P2/c", "share_of_atoms": 0.474, "formation_energy_eV_per_atom": -3.321, "structure_is_from": "the Materials Project"}, {"formula": "W", "share_of_atoms": 0.026}], "energy_above_that_mixture_meV_per_atom": 26}, "structure": {"cell": {"a": 12.304, "b": 5.716, "c": 7.526, "beta": 108.02}, "sites": [["Y", "2a", 0, 0, 0], ["Y", "4i", 0.3047, 0, 0.139], ["Y", "4i", 0.3136, 0, 0.6773], ["W", "4h", 0, 0.2175, 0.5], ["O", "4i", 0.0009, 0, 0.294], ["O", "4i", 0.4996, 0, 0.3196], ["O", "8j", 0.1549, 0.2523, 0.0749], ["O", "8j", 0.1637, 0.2563, 0.5832]], "relaxed_in": "r²SCAN+U (U = 3 eV on W)", "before_relaxation": {"source": "a calculated one from the Alexandria database", "space_group": "C2/m", "cell": {"a": 12.447, "b": 5.791, "c": 7.615, "beta": 107.99}, "sites": [["Y", "2a", 0, 0, 0], ["Y", "4i", 0.3035, 0, 0.1385], ["Y", "4i", 0.3132, 0, 0.679], ["W", "4h", 0, 0.2191, 0.5], ["O", "4i", 0.0021, 0, 0.2932], ["O", "4i", 0.5, 0, 0.3188], ["O", "8j", 0.1547, 0.2524, 0.0739], ["O", "8j", 0.1652, 0.2563, 0.5855]]}}, "notes_on_the_results": {"notes": ["Through its 6 O, Y1 shares edges with 2 Y, and corners with 8 Y (Y–O–Y 120 to 123°) and 4 W. Through its 7 O, Y2 shares edges with 7 Y and 2 W, and corners with 3 Y. Through its 7 O, Y3 shares edges with 6 Y and 2 W, and corners with 3 Y and 2 W. Through its 6 O, W shares edges with 4 Y and 2 W, and corners with 4 Y.", "The relaxed crystal is itself among the listed phases, one built by analogy.", "The lowest calculated mixture of competing phases rests on the fitted energy of W, with which that metal's compounds are usually off by 0.1 eV for each of its atoms, and seldom by over 0.3. Alloys and other metal-rich compounds of W are left out in r²SCAN+U, and one of them might lower the mixture.", "The magnetic order is undecided, since the lowest states are too close to rank with confidence.", "Occupations of the d shells' natural orbitals, out of 1 for each spin, with U = 3 eV on W: W, majority 0.61, 0.60, 0.37, 0.32, 0.26 and minority 0.61, 0.37, 0.32, 0.25, 0.24.", "The band gap is indirect, from a point near k = (0.98, 0.37, −0.46) to the zone-boundary point k = (1, 0, −0.5). Both edges of the gap belong to the majority spin. The least direct gap within one spin lies at the zone-boundary point k = (1, 0, −0.5). Here k is in the reciprocal axes of the conventional cell.", "A U works against bonds between atoms of Mo or W, and favours moments in their place. In our tests on real crystals that kept such bonds, the U raised the energies above the hull of four oxides of the type A₂Mo₃O₈ by 90 to 125 meV per atom, but those of two other oxides by under 40. There are such bonds in this crystal, whose energy above the hull may therefore be much too high, unless the competing phases have them too.", "Where a spin is spread over several atoms, as here, the gap in r²SCAN+U was mostly from a tenth to nearly all of HSE06's in our tests."]}, "run_times": {"relaxation_and_ground_state": ["The learned potential PET-MAD, first guess at the structure, which DFT may not use (19 atoms): 17 s on 4 vCPUs (AMD EPYC).", "r²SCAN+U single point, 7 runs (19 atoms): from 8 s (36 k-points, light settings) to 26 s (36 k-points, spin-polarised, light settings) on 4 vCPUs (AMD EPYC), summing to 1.8 min.", "r²SCAN+U single point, 13 runs (spin-polarised): from 10 s (38 atoms, 25 k-points, light settings) to 31 s (38 atoms, 100 k-points) on 16 vCPUs (AMD EPYC), summing to 3.2 min.", "r²SCAN+U relaxation (19 atoms, 36 k-points, spin-polarised, 7 steps): 11 s on 16 vCPUs (AMD EPYC).", "r²SCAN+U single point with band energies, 4 runs (19 atoms, spin-polarised): from 19 s (30 k-points, bands at 18 k-points) to 3.1 min (200 k-points, bands at 107 k-points) on 16 vCPUs (Intel Xeon), summing to 4.2 min.", "r²SCAN+U+SOC single point with band energies (19 atoms, 30 k-points, bands at 18 k-points): 87 s on 16 vCPUs (Intel Xeon).", "Together these used 2.6 vCPU-hours."]}}